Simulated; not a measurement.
{"formula": "InGaSb2", "space_group": "P-4m2", "property": "band gap", "method": {"name": "HSE06, without phonons or spin–orbit coupling, but for the values that name the coupling", "program": "dft"}, "notes": ["The change that spin–orbit coupling makes to the gap is from HSE06 made self-consistent with it.", "The gap with the coupling is the one to compare with measurement.", "In our tests on 16 gaps under 4 eV, HSE06 with the coupling was 0.2 eV narrower than measured on average, and it can be 1 eV narrower in an ionic crystal."], "caution": "Some of these results are doubtful; see the notes after them.", "structure": {"cell": {"a": 4.455, "c": 6.346}, "sites": [["In", "1a", 0, 0, 0], ["Ga", "1c", 0.5, 0.5, 0.5], ["Sb", "2g", 0, 0.5, 0.2674]], "relaxed_in": "r²SCAN+rVV10", "starting_structure": "a calculated one from the Materials Project"}, "values": {"band_gap_eV": 0.4, "gap_type": "direct", "valence_top_at": "Γ", "conduction_bottom_at": "Γ", "least_direct_gap_eV": 0.4, "band_gap_with_spin_orbit_eV": 0.14, "least_direct_gap_with_spin_orbit_eV": 0.14}, "measured": ["Measured on Ga0.5In0.5Sb (alloy, F-43m): band gap 0.34 eV.", "Measured on Ga0.5In0.5Sb (alloy, F-43m): band gap 0.43 eV."], "ground_state": {"method": "r²SCAN+rVV10", "program": "dft", "energy_above_hull_meV_per_atom": 17, "band_gap_eV": 0.09, "band_gap_with_spin_orbit_eV": 0.0, "magnetic_order": "none"}, "notes_on_the_results": {"notes": ["In so narrow a gap the coupling may have inverted the bands, which this calculation doesn't check.", "The remaining notes are on the crystal's structure and ground state.", "Another structure of this formula, one from Alexandria in space group I-42d, lies 11 meV per atom below the crystal."], "on_the_method": {"known_error": "In our tests on 27 semiconductors to which it gave under 1 eV, HSE06 missed the measured gap by 0.2 eV on average."}}, "run_times": {"this_property": ["HSE06 single point with band energies, 2 runs (4 atoms, 108 k-points): 13 s (bands at 1 k-point) and 19 s (bands at 3 k-points) on 16 vCPUs (AMD EPYC).", "HSE06+SOC single point with band energies, 4 runs (4 atoms, 108 k-points): from 98 s to 2.1 min (both of those: bands at 3 k-points) on 16 vCPUs (AMD EPYC), summing to 7.5 min.", "Together these used 2.2 vCPU-hours."]}}